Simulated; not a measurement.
{"formula": "HoErO2Se", "space_group": "P2_1/m", "property": "Bader charges", "method": {"name": "r²SCAN, with Bader's analysis of the density", "program": "our DFT code", "known_error": "In our tests on ten compounds of lanthanides with 4f in the core, our DFT code's charge on the lanthanide was 0.03 to 0.08 e higher than VASP's, and no other element's differed by more."}, "notes": ["A Bader charge is not an oxidation state: in a salt it's usually smaller, and in an alloy it also counts how the atoms share the space.", "Our own script averages the atoms' charges, and gives any maximum of the density on a bond between two like atoms of a non-metal or metalloid to those atoms.", "The remaining notes are on the crystal's structure and ground state.", "Ho and Er are calculated as trivalent, with their 4f electrons held in the core, so those moments and levels are left out. Their PAW files are pslibrary's, regenerated with an added f projector that was set by agreement with VASP.", "The gap in r²SCAN is usually too narrow, but the 4f levels that are left out, above all Pr's and Tb's, can really lie inside a wide gap, and make the real one narrower still."], "values": {"mean_charges_e": {"Ho": 2.11, "Er": 2.11, "O": -1.4, "Se": -1.41}, "mean_basin_volumes_Å3": {"Ho": 14.3, "Er": 14.0, "O": 13.0, "Se": 35.7}}, "structure": {"cell": {"a": 6.376, "b": 3.953, "c": 7.473, "beta": 106.95}, "sites": [["Ho", "2e", 0.1799, 0.25, 0.4237], ["Er", "2e", 0.1764, 0.25, 0.9157], ["O", "2e", 0.9796, 0.25, 0.6232], ["O", "2e", 0.9884, 0.25, 0.1192], ["Se", "2e", 0.5456, 0.25, 0.2599]], "relaxed_in": "r²SCAN", "starting_structure": "a calculated one from the Alexandria database"}, "ground_state": {"method": "r²SCAN", "program": "our DFT code", "energy_above_hull_meV_per_atom": 1, "magnetic_order_without_4f_moments": "none"}, "run_times": {"this_property": ["Our DFT code, r²SCAN single point with Bader charges (10 atoms, 210 k-points): 33 s on 4 vCPUs (Intel Xeon)."]}}